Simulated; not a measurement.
{"formula": "Sc5PtGa4", "space_group": "P4/mmm", "property": "electric field gradients and quadrupole couplings", "method": {"name": "r²SCAN", "program": "dft", "known_error": "These runs use's own PAW data, which differ from the ground state's."}, "notes": ["The gradients are for atoms at rest. Vzz is the tensor's principal value of largest size. A coupling is the size of eQVzz/h, for the isotope's tabulated quadrupole moment Q (Stone, IAEA, INDC(NDS)-0833, 2021). A site's number counts its element's sites in the structure's order.", "Spin–orbit coupling is left out, which can move the gradients at and beside Pt. In our tests it moved some heavy elements' by next to nothing, and Bi's in Bi₂Se₃ by over half.", "We haven't compared a gradient at Pt with measurement, so the known error doesn't cover it."], "caution": "Some of these results are doubtful; see the notes after them.", "structure": {"cell": {"a": 3.347, "c": 16.475}, "sites": [["Sc", "1a", 0, 0, 0], ["Sc", "2g", 0, 0, 0.2025], ["Sc", "2g", 0, 0, 0.4045], ["Pt", "1d", 0.5, 0.5, 0.5], ["Ga", "2h", 0.5, 0.5, 0.1012], ["Ga", "2h", 0.5, 0.5, 0.3029]], "relaxed_in": "r²SCAN", "starting_structure": "a calculated one from the Alexandria database"}, "values": {"sites": {"Sc1": {"Vzz_1e21_V_per_m2": -0.06, "asymmetry": 0.0, "isotope": "45Sc", "quadrupole_coupling_size_MHz": 0.322, "highest_NQR_line_MHz": 0.069}, "Sc2": {"Vzz_1e21_V_per_m2": 0.04, "asymmetry": 0.0, "isotope": "45Sc", "quadrupole_coupling_size_MHz": 0.221, "highest_NQR_line_MHz": 0.047}, "Sc3": {"Vzz_1e21_V_per_m2": 0.41, "asymmetry": 0.0, "isotope": "45Sc", "quadrupole_coupling_size_MHz": 2.18, "highest_NQR_line_MHz": 0.466}, "Pt": {"Vzz_1e21_V_per_m2": -7.31, "asymmetry": 0.0, "Vzz_axis": "along c"}, "Ga1": {"Vzz_1e21_V_per_m2": -0.02}, "Ga2": {"Vzz_1e21_V_per_m2": 0.75, "asymmetry": 0.0, "isotope": "69Ga", "quadrupole_coupling_size_MHz": 3.09, "highest_NQR_line_MHz": 1.55}}}, "ground_state": {"method": "r²SCAN", "program": "dft", "energy_above_hull_meV_per_atom": 47, "magnetic_order": "none"}, "notes_on_the_results": {"notes": ["At Pt, a coarser mesh of k-points changes the gradient by 5%.", "By Löwdin's projections in the DFT code, Pt's d orbitals hold 9.00 electrons, and dxy + dx²−y² − (dxz + dyz)/2 − dz² is +0.01, with z along the axis of Vzz. These counts move charge from anions to cations, so they compare only between sites with like neighbours, and to about 0.03 electron. A positive imbalance makes Vzz more positive, but uneven p orbitals, which aren't counted, often outweigh it.", "The gradient at Pt is what is left of large parts that cancel.", "At Sc1, Sc2, Sc3, Ga1 and Ga2, a coarser mesh of k-points may change the gradient by up to a quarter, or by 0.04 × 10²¹ V/m² where it is small.", "At Ga1 the asymmetry comes out as 0.00, and 69Ga's coupling and highest NQR line as 0.079 and 0.039 MHz. Only Vzz is given as a value, and it shows only that the gradient is near zero, since in a metal so small a one may be mostly the k-mesh's noise."]}, "run_times": {"this_property": ["r²SCAN single point with electric field gradients (10 atoms, 2,166 k-points): 1.7 min on 4 vCPUs (Intel Xeon).", "r²SCAN single point with electric field gradients on a coarser k-mesh as a check (10 atoms, 1,024 k-points): 64 s on 4 vCPUs (Intel Xeon).", "r²SCAN single point (10 atoms, 484 k-points): 24 s on 4 vCPUs (AMD EPYC).", "Together these used 13 vCPU-minutes."]}}